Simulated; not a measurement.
{"formula": "Sr2AlSbS5", "space_group": "Cmc2_1", "property": "infrared spectrum", "method": {"name": "r²SCAN, from the harmonic vibrations at Γ and the Born charges", "program": "dft", "known_error": "In our tests of r²SCAN on 200 measured infrared and Raman lines of 41 crystals, half of the frequencies were within 1.6% and nine in ten within 7%, soft ones worst, but no intensity was compared with a measurement."}, "notes": ["By symmetry, the optical modes are 9A2, seen in Raman spectra alone; and 17A1 + 8B1 + 17B2, seen in both Raman and infrared spectra.", "Only a few kinds of bond are examined in naming a mode's motion, so it may also stretch others.", "The lines are at their harmonic, transverse frequencies, and a negative one is imaginary. Stability away from Γ wasn't calculated. Intensities are areas, averaged over directions and for a mole of the formula as it's written. A relative one has the largest as 100, and is null where symmetry forbids the line. Brackets give the direction of the field that is absorbed. Only the main shares of the kinetic energy are given.", "The values leave out spin–orbit coupling.", "The remaining notes are on the crystal's structure and ground state.", "The gap in r²SCAN is typically 20 to 30% too narrow, by our tests."], "caution": "Some of these results are doubtful; see the notes after them.", "values": {"infrared_active_lines": 42, "strongest_line_cm-1": null, "as_calculated_for_the_unstable_structure": {"strongest_line_cm-1": null, "its_intensity_km_per_mol": null, "total_intensity_km_per_mol": 4578, "highest_polar_longitudinal_frequency_cm-1": 491, "lines": [{"frequency_cm-1": -45, "symmetry": "B1 (∥ a)", "relative_intensity": 100, "raman_active": true, "kinetic_energy": "Sb 58%, S 38%"}, {"frequency_cm-1": -27, "symmetry": "A2", "relative_intensity": null, "raman_active": true, "kinetic_energy": "Sb 90%"}, {"frequency_cm-1": 45, "symmetry": "A1 (∥ c)", "relative_intensity": 0, "raman_active": true, "kinetic_energy": "S 53%, Sb 34%"}, {"frequency_cm-1": 62, "symmetry": "A1 (∥ c)", "relative_intensity": 0, "raman_active": true, "kinetic_energy": "Sr 78%, S 19%"}, {"frequency_cm-1": 65, "symmetry": "B2 (∥ b)", "relative_intensity": 0, "raman_active": true, "kinetic_energy": "Sr 42%, Sb 41%, S 16%"}, {"frequency_cm-1": 74, "symmetry": "A2", "relative_intensity": null, "raman_active": true, "kinetic_energy": "Sr 78%, S 17%"}, {"frequency_cm-1": 81, "symmetry": "A1 (∥ c)", "relative_intensity": 8, "raman_active": true, "kinetic_energy": "Sr 42%, S 31%, Sb 24%"}, {"frequency_cm-1": 82, "symmetry": "B2 (∥ b)", "relative_intensity": 2, "raman_active": true, "kinetic_energy": "Sr 51%, S 24%, Sb 23%"}, {"frequency_cm-1": 84, "symmetry": "A2", "relative_intensity": null, "raman_active": true, "kinetic_energy": "Sr 78%, S 18%"}, {"frequency_cm-1": 84, "symmetry": "B1 (∥ a)", "relative_intensity": 20, "raman_active": true, "kinetic_energy": "Sr 46%, S 39%"}, {"frequency_cm-1": 86, "symmetry": "B2 (∥ b)", "relative_intensity": 11, "raman_active": true, "kinetic_energy": "Sr 47%, S 41%"}, {"frequency_cm-1": 89, "symmetry": "A2", "relative_intensity": null, "raman_active": true, "kinetic_energy": "S 79%"}, {"frequency_cm-1": 94, "symmetry": "A1 (∥ c)", "relative_intensity": 17, "raman_active": true, "kinetic_energy": "Sr 51%, S 37%"}, {"frequency_cm-1": 100, "symmetry": "A1 (∥ c)", "relative_intensity": 9, "raman_active": true, "kinetic_energy": "Sr 36%, S 34%, Sb 27%"}, {"frequency_cm-1": 103, "symmetry": "B1 (∥ a)", "relative_intensity": 6, "raman_active": true, "kinetic_energy": "Sr 87%"}, {"frequency_cm-1": 110, "symmetry": "B2 (∥ b)", "relative_intensity": 0, "raman_active": true, "kinetic_energy": "Sr 62%, S 18%, Sb 18%"}, {"frequency_cm-1": 111, "symmetry": "B2 (∥ b)", "relative_intensity": 0, "raman_active": true, "kinetic_energy": "Sr 58%, S 27%"}, {"frequency_cm-1": 124, "symmetry": "B1 (∥ a)", "relative_intensity": 0, "raman_active": true, "kinetic_energy": "S 57%, Al 32%"}, {"frequency_cm-1": 128, "symmetry": "A1 (∥ c)", "relative_intensity": 1, "raman_active": true, "kinetic_energy": "Sr 56%, S 34%"}, {"frequency_cm-1": 134, "symmetry": "B2 (∥ b)", "relative_intensity": 10, "raman_active": true, "kinetic_energy": "S 53%, Sb 23%, Al 19%"}, {"frequency_cm-1": 139, "symmetry": "A2", "relative_intensity": null, "raman_active": true, "kinetic_energy": "S 55%, Al 26%, Sr 18%"}, {"frequency_cm-1": 150, "symmetry": "A1 (∥ c)", "relative_intensity": 1, "raman_active": true, "kinetic_energy": "Sr 53%, Sb 22%, S 19%"}, {"frequency_cm-1": 150, "symmetry": "B2 (∥ b)", "relative_intensity": 0, "raman_active": true, "kinetic_energy": "Sr 62%, S 27%"}, {"frequency_cm-1": 170, "symmetry": "A1 (∥ c)", "relative_intensity": 4, "raman_active": true, "kinetic_energy": "S 56%, Sb 23%, Sr 16%"}, {"frequency_cm-1": 174, "symmetry": "B2 (∥ b)", "relative_intensity": 9, "raman_active": true, "kinetic_energy": "S 69%"}, {"frequency_cm-1": 186, "symmetry": "A2", "relative_intensity": null, "raman_active": true, "kinetic_energy": "S 91%"}, {"frequency_cm-1": 186, "symmetry": "B1 (∥ a)", "relative_intensity": 3, "raman_active": true, "kinetic_energy": "S 93%"}, {"frequency_cm-1": 187, "symmetry": "A1 (∥ c)", "relative_intensity": 4, "raman_active": true, "kinetic_energy": "S 81%"}, {"frequency_cm-1": 190, "symmetry": "B2 (∥ b)", "relative_intensity": 6, "raman_active": true, "kinetic_energy": "S 87%"}, {"frequency_cm-1": 192, "symmetry": "A2", "relative_intensity": null, "raman_active": true, "kinetic_energy": "S 93%"}, {"frequency_cm-1": 196, "symmetry": "A1 (∥ c)", "relative_intensity": 23, "raman_active": true, "kinetic_energy": "S 75%"}, {"frequency_cm-1": 199, "symmetry": "B1 (∥ a)", "relative_intensity": 42, "raman_active": true, "kinetic_energy": "S 85%"}, {"frequency_cm-1": 204, "symmetry": "B2 (∥ b)", "relative_intensity": 7, "raman_active": true, "kinetic_energy": "S 92%"}, {"frequency_cm-1": 210, "symmetry": "A2", "relative_intensity": null, "raman_active": true, "kinetic_energy": "S 92%"}, {"frequency_cm-1": 212, "symmetry": "B1 (∥ a)", "relative_intensity": 0, "raman_active": true, "kinetic_energy": "S 97%"}, {"frequency_cm-1": 222, "symmetry": "A1 (∥ c)", "relative_intensity": 14, "raman_active": true, "kinetic_energy": "S 86%"}, {"frequency_cm-1": 224, "symmetry": "B2 (∥ b)", "relative_intensity": 26, "raman_active": true, "kinetic_energy": "S 90%"}, {"frequency_cm-1": 245, "symmetry": "A1 (∥ c)", "relative_intensity": 4, "raman_active": true, "kinetic_energy": "S 95%"}, {"frequency_cm-1": 253, "symmetry": "B2 (∥ b)", "relative_intensity": 1, "raman_active": true, "kinetic_energy": "S 83%"}, {"frequency_cm-1": 253, "symmetry": "A1 (∥ c)", "relative_intensity": 2, "raman_active": true, "kinetic_energy": "S 96%"}, {"frequency_cm-1": 269, "symmetry": "B2 (∥ b)", "relative_intensity": 3, "raman_active": true, "kinetic_energy": "S 86%"}, {"frequency_cm-1": 311, "symmetry": "B2 (∥ b)", "relative_intensity": 9, "raman_active": true, "kinetic_energy": "S 92%"}, {"frequency_cm-1": 312, "symmetry": "A1 (∥ c)", "relative_intensity": 3, "raman_active": true, "kinetic_energy": "S 91%"}, {"frequency_cm-1": 321, "symmetry": "A1 (∥ c)", "relative_intensity": 0, "raman_active": true, "kinetic_energy": "S 89%"}, {"frequency_cm-1": 324, "symmetry": "B2 (∥ b)", "relative_intensity": 12, "raman_active": true, "kinetic_energy": "S 89%"}, {"frequency_cm-1": 357, "symmetry": "A2", "relative_intensity": null, "raman_active": true, "kinetic_energy": "Al 53%, S 47%", "motion": "stretches Al–S"}, {"frequency_cm-1": 358, "symmetry": "B1 (∥ a)", "relative_intensity": 54, "raman_active": true, "kinetic_energy": "Al 54%, S 46%", "motion": "stretches Al–S"}, {"frequency_cm-1": 427, "symmetry": "B2 (∥ b)", "relative_intensity": 39, "raman_active": true, "kinetic_energy": "Al 64%, S 35%", "motion": "stretches Al–S"}, {"frequency_cm-1": 436, "symmetry": "A1 (∥ c)", "relative_intensity": 2, "raman_active": true, "kinetic_energy": "Al 65%, S 34%", "motion": "stretches Al–S"}, {"frequency_cm-1": 471, "symmetry": "A1 (∥ c)", "relative_intensity": 25, "raman_active": true, "kinetic_energy": "Al 62%, S 38%", "motion": "stretches Al–S"}, {"frequency_cm-1": 490, "symmetry": "B2 (∥ b)", "relative_intensity": 2, "raman_active": true, "kinetic_energy": "Al 61%, S 39%", "motion": "stretches Al–S"}]}}, "structure": {"cell": {"a": 3.947, "b": 17.549, "c": 12.576}, "sites": [["Sr", "4a", 0, 0.1116, 0], ["Sr", "4a", 0, 0.1286, 0.3516], ["Al", "4a", 0, 0.4531, 0.2649], ["Sb", "4a", 0, 0.2018, 0.6432], ["S", "4a", 0, 0.0147, 0.6783], ["S", "4a", 0, 0.2842, 0.9982], ["S", "4a", 0, 0.3272, 0.3044], ["S", "4a", 0, 0.3403, 0.6734], ["S", "4a", 0, 0.4911, 0.9226]], "relaxed_in": "r²SCAN", "starting_structure": "a calculated one from the Alexandria database"}, "ground_state": {"method": "r²SCAN", "program": "dft", "energy_above_hull_meV_per_atom": 34, "magnetic_order": "none"}, "notes_on_the_results": {"notes": ["The mode at 45i cm⁻¹ would give the strongest line if its frequency were real. No line or strength counts as a value, since the structure is unstable.", "The Born charges, as means over directions and each element's atoms, are 2.68 for Sr, 2.40 for Al, 4.22 for Sb and −2.40 for S. A line's dipole needn't follow from the mean Born charges, since their principal values run from 1.67 to 2.85 for Al, from 2.56 to 6.46 for Sb and from −4.50 to −1.24 for S.", "An imaginary frequency means that in r²SCAN the crystal would distort along that vibration. Moving the atoms along the vibration at 45i cm⁻¹ would lower the space group to Cc."]}, "run_times": {"this_property": ["r²SCAN DFPT Γ-point phonons, permittivity and Born charges with their ground state (18 atoms, 40 k-points, further k-points of its own for the field's response): 3.5 min on 16 vCPUs (Intel Xeon)."]}}